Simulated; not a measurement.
{"formula": "Sn2OF2", "space_group": "C2/m", "property": "Bader charges", "method": {"name": "r²SCAN+rVV10, with Bader's analysis of the density", "program": "our DFT code", "known_error": "In our tests on over 100 crystals, our DFT code's and VASP's mean charges of an element differed by 0.01 e in the median, and by about 0.3 e at most, in perchlorates, where our DFT code's match a calculation with all the electrons."}, "notes": ["A Bader charge is not an oxidation state: in a salt it's usually smaller, and in an alloy it also counts how the atoms share the space.", "Our own script averages the atoms' charges, and gives any maximum of the density on a bond between two like atoms of a non-metal or metalloid to those atoms.", "The values leave out spin–orbit coupling.", "The remaining notes are on the crystal's structure and ground state.", "The gap in r²SCAN+rVV10 is typically 20 to 30% too narrow, by our tests."], "caution": "The crystal's structure or ground state is in some doubt; see the notes after the results.", "structure": {"cell": {"a": 9.216, "b": 7.872, "c": 5.013, "beta": 97.35}, "sites": [["Sn", "4g", 0, 0.2083, 0], ["Sn", "4i", 0.2881, 0, 0.486], ["O", "4i", 0.1071, 0, 0.1987], ["F", "8j", 0.1768, 0.1816, 0.7046]], "relaxed_in": "r²SCAN+rVV10", "starting_structure": "a measured one from the Crystallography Open Database"}, "values": {"mean_charges_e": {"Sn": 1.48, "O": -1.31, "F": -0.82}, "mean_basin_volumes_Å3": {"Sn": 23.2, "O": 14.9, "F": 14.4}}, "ground_state": {"method": "r²SCAN+rVV10", "program": "our DFT code", "energy_above_hull_meV_per_atom": 12, "magnetic_order": "none"}, "notes_on_the_results": {"notes": ["The remaining notes are on the crystal's structure and ground state.", "Learned potentials relaxed some other structures of this formula and put them higher, and DFT didn't calculate them, so one may still be lower."]}, "run_times": {"this_property": ["Our DFT code, r²SCAN+rVV10 single point with Bader charges (10 atoms, 224 k-points): 6 s on 16 vCPUs (Intel Xeon)."]}}